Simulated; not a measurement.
{"formula": "CaLaAl3O7", "space_group": "Cmm2", "property": "surface energy and band edges", "of": {"face": "(1 0 0)", "terminations": ["half a plane of O, with AlO at 0.23 Å beneath it as cut", "half a plane of O, with La2Al2O4 at 1.35 Å beneath it as cut"]}, "method": {"name": "r²SCAN on a slab, with HSE06 for the band edges that are marked so", "program": "dft", "known_error": "In our tests on ten faces, ionisation energies were on average 0.4 eV off in HSE06 and 0.8 in r²SCAN, and up to 1.1 and 1.7 too low (MgO), and seven faces' affinities 0.3 and 0.4 eV off on average, and up to 0.9 and 1.2; the surface energy is untested."}, "notes": ["The cut parts groups that share a corner in the crystal, and leaves the bridging O on only one of them. Such a face may bond again in a way that wasn't found, and lie much lower.", "The band edges are the crystal's own, and leave out the face's states in the gap, which either side may hold.", "The cut leaves half of one plane on each side, and a face that ends in a whole plane can have very different values.", "The slab's two sides differ, so its energy and stress are their means, and any pair of numbers is in the order of the terminations.", "The slab is bare and stoichiometric. A learned potential (PET-OMat) chose its cut and starting positions, from which r²SCAN relaxed it, with its middle held. A reconstruction may have been missed.", "The remaining notes are on the crystal's structure and ground state.", "The gap in r²SCAN is typically 20 to 30% too narrow, by our tests."], "caution": "Some of these results are doubtful; see the notes after them.", "structure": {"cell": {"a": 10.894, "b": 11.169, "c": 5.151}, "sites": [["Ca", "4d", 0.1588, 0, 0], ["La", "4e", 0, 0.3353, 0.0237], ["Al", "4c", 0.25, 0.25, 0.5251], ["Al", "4d", 0.3523, 0, 0.5559], ["Al", "4e", 0, 0.1396, 0.4767], ["O", "2a", 0, 0, 0.3288], ["O", "2b", 0, 0.5, 0.6917], ["O", "4d", 0.3586, 0, 0.2191], ["O", "4e", 0, 0.1406, 0.813], ["O", "8f", 0.1238, 0.2151, 0.3284], ["O", "8f", 0.2126, 0.3755, 0.7154]], "relaxed_in": "r²SCAN", "starting_structure": "a calculated one from the Alexandria database", "slab": {"atoms": 144, "thickness_A": 16.3, "surface_cell": {"a": 10.3, "b": 11.17, "gamma": 90.0}}}, "values": {"mean_surface_energy_J_per_m2": 1.68, "ionisation_energy_eV": [6.58, 6.52], "electron_affinity_eV": [1.52, 1.46], "ionisation_energy_hse06_eV": [7.32, 7.24], "electron_affinity_hse06_eV": [1.28, 1.2], "filled_surface_states_above_valence_top_eV": 1.38, "empty_surface_states_below_conduction_bottom_eV": 0.58, "mean_tensile_surface_stress_averaged_over_directions_N_per_m": 0.5, "outer_atoms_move_out_from_slab_middle_A": [{"O": -0.13}, {"O": -0.5}]}, "ground_state": {"method": "r²SCAN", "program": "dft", "energy_above_hull_meV_per_atom": 13, "magnetic_order": "none"}, "notes_on_the_results": {"notes": ["Those differ slightly, which adds to the error of any difference between the runs, and can by itself fail a check.", "Relaxing forms new Al–O bonds of 1.86 Å in place of severed ones.", "It moves O atoms by up to 1.4 Å, so the values are of a face that has rearranged, and may no longer end as it was cut.", "The cut breaks 8.7 La–O (2.47 to 2.84 Å), 7.0 Ca–O (2.42 to 2.96 Å) and 5.2 Al–O (1.75 to 1.76 Å) bonds per nm², for the two new faces together.", "Another cut of this face, which the learned potential puts about as low or lower, wasn't calculated to the end or failed a check."]}, "run_times": {"this_property": ["The learned potential PET-OMat, first guess at the structure, which DFT may not use (24 atoms): 12 s on 4 vCPUs (AMD EPYC).", "The learned potential PET-OMat, screening and relaxations of candidate slabs, 6 runs (at most 128 atoms): from 1.8 min (1 face) to 14 min (14 faces) on 16 vCPUs, summing to 34 min.", "r²SCAN single point, 24 runs: from 11 s (48 atoms, 32 k-points) to 6.5 min (144 atoms, 44 k-points, cell with vacuum) on 16 vCPUs, summing to 32 min.", "r²SCAN single point, 6 runs: from 16 s (24 atoms, 45 k-points) to 50 s (48 atoms, 20 k-points) on 4 vCPUs (Intel Xeon), summing to 3.0 min.", "r²SCAN relaxation in a fixed cell, 6 runs (cell with vacuum): from 19 s (48 atoms, 8 k-points, 6 steps) to 2.9 min (144 atoms, 4 k-points, 7 steps) on 16 vCPUs, summing to 6.5 min.", "r²SCAN single point with band energies, 3 runs (cell with vacuum): from 37 s (72 atoms, 8 k-points, bands at 18 k-points) to 4.2 min (144 atoms, 4 k-points, bands at 12 k-points) on 16 vCPUs, summing to 6.2 min.", "r²SCAN single point with band energies, 2 runs (24 atoms, bands at 1 k-point): 13 s (16 k-points) and 22 s (36 k-points) on 4 vCPUs (Intel Xeon).", "HSE06 single point with band energies (24 atoms, 16 k-points, bands at 1 k-point): 24 s on 16 vCPUs (AMD EPYC).", "HSE06 single point (96 atoms, 4 k-points, cell with vacuum): 2.8 min on 16 vCPUs (AMD EPYC).", "r²SCAN single point, 2 runs (72 atoms, cell with vacuum): 73 s (9 k-points) and 8.3 min (49 k-points) on 16 vCPUs.", "Together these used 25 vCPU-hours.", "These runs were for 8 cuts of its faces together."]}}